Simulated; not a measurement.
{"formula": "MnBr2", "space_group": "R-3m", "property": "magnetic ordering temperature, exchange couplings and magnons", "method": {"name": "r²SCAN+U+rVV10 (U = 1.7 eV on Mn) fit to collinear orders' energies, with a classical Monte Carlo", "program": "The DFT code and UppASD 6.0.2", "known_error": "On oxides and fluorides with a U it was mostly too low, and came within a quarter of the measured ordering temperature for 7 of 9 in our first test but only 1 of 11 in a second, where it gave 0.1 to 2 times the measured one, and it was far too high for a ferromagnetic iodide."}, "notes": ["These values belong to the calculated collinear order, which may well not be the real one, and another order would have others.", "The couplings are from the energies of collinear orders, with the relaxed crystal held. 16 runs were made, in cells of up to 12 atoms. The k-meshes have 30 to 100 points.", "The Curie–Weiss temperature is much rougher than an ordering temperature, and can have the wrong sign where couplings compete.", "A coupling's neighbours are the number of such pairs that an atom of its first site has, on average.", "With the same couplings, quantum spins S would have mean-field and Curie–Weiss temperatures (S + 1)/S times as large as these classical ones.", "With a U the couplings and magnons may still be too strong. Classical spins order too low, which can hide that in the temperature.", "The remaining notes are on the crystal's structure and ground state.", "In our tests on five chlorides and bromides, the gap in r²SCAN with a U was up to 1.5 eV too narrow.", "r²SCAN+U+rVV10 can choose the wrong magnetic order, or give one to a crystal that really has none."], "caution": "Some of these results are doubtful; see the notes after them.", "structure": {"cell": {"a": 3.862, "c": 18.772}, "sites": [["Mn", "3a", 0, 0, 0], ["Br", "6c", 0, 0, 0.2525]], "relaxed_in": "r²SCAN+U+rVV10 (U = 1.7 eV on Mn)", "starting_structure": "a calculated one from the Materials Project"}, "values": {"neel_temperature_K": null, "mean_field_temperature_K": null, "curie_weiss_temperature_K": 4.4, "model_keeps_the_order": null, "magnon_bandwidth_meV": null, "mean_spins_with_what_they_induce_μB": {"Mn": 5.0}, "chief_couplings": [{"pair": "Mn–Mn", "distance_Å": 3.86, "neighbours": 6, "spins": "parallel", "J_meV": 0.58}, {"pair": "Mn–Mn", "distance_Å": 7.68, "neighbours": 6, "spins": "opposed", "J_meV": -0.15}, {"pair": "Mn–Mn", "distance_Å": 7.72, "neighbours": 6, "spins": "parallel", "J_meV": -0.24}]}, "measured": ["Measured on MnBr2 (P-3m1): Curie-Weiss temperature -2 K.", "Measured on MnBr2 (P-3m1): Curie-Weiss temperature -2 K (fit 70-180 K).", "Measured on MnBr2 (phase not stated): Curie-Weiss temperature -2 K (70 to 180 K)."], "ground_state": {"method": "r²SCAN+U+rVV10", "program": "dft", "energy_above_hull_meV_per_atom": 0, "magnetic_order": "antiferromagnetic"}, "notes_on_the_results": {"notes": ["They are fitted to E = −Σ J e·e over pairs of unit vectors, so a positive J favours parallel spins. There are 5 couplings, out to 7.7 Å, which take in those of longer bonds. Of the couplings, 2 are too small to tell from none, and taken as none. The fit misses the energies by 0.10 meV per spin, where those energies span 3.2 meV per spin. So large a misfit could hide weak couplings that matter, so the results are rough.", "All of one atom's couplings add up to: Mn +2.98 meV. In such a sum each counts as positive where it favours this order. In the model, parallel spins lie 0.91 meV per spin above this order, with the structure held.", "Cooled in UppASD, the model ends in a spiral or canted state, 0.03 meV per spin below this order. That gain is 2.0% of the cooled state's energy. In that state the Mn–Mn pairs at 3.86 Å that are parallel in this order have a mean cosine of +0.88, and the Mn–Mn pairs at 7.72 Å that are parallel in this order have a mean cosine of +0.57. The gain is under twice what the fit misses its own energies by, so it doesn't show which state is really lower.", "In a classical Monte Carlo (UppASD) the cooled state orders at 5.4 K, against 12 K in mean field. Since that state isn't the collinear order that was calculated, neither of its temperatures is given as a value. In one direction its order has next to no stiffness, since its layers or chains are hardly coupled or since couplings cancel, and a lone layer or chain of such spins never quite orders. So the Monte Carlo's figure is only an estimate: the temperature at which the order spreads across the finite sample that was simulated, or across one of its layers. Whether and where the real crystal orders would depend on its anisotropy and on quantum fluctuations, which are left out."]}, "run_times": {"this_property": ["r²SCAN+U+rVV10 single point, 16 runs (spin-polarised): from 6 s (6 atoms, 100 k-points) to 17 s (12 atoms, 36 k-points) on 4 vCPUs (AMD EPYC), summing to 2.9 min.", "UppASD, classical Heisenberg Monte Carlo temperature scan with the model's ground state (2 spins and 18 couplings per cell, supercells of some thousands of spins): 97 s on 16 vCPUs (AMD EPYC).", "Together these used 38 vCPU-minutes."]}}